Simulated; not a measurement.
{"formula": "Tl2HfSb2O6", "space_group": "C2/m", "property": "Bader charges", "method": {"name": "r²SCAN+rVV10, with Bader's analysis of the density", "program": "our DFT code", "known_error": "In our tests on over 100 crystals, our DFT code's and VASP's mean charges of an element differed by 0.01 e in the median, and by about 0.3 e at most, in perchlorates, where our DFT code's match a calculation with all the electrons."}, "notes": ["A Bader charge is not an oxidation state: in a salt it's usually smaller, and in an alloy it also counts how the atoms share the space.", "Our own script averages the atoms' charges, and gives any maximum of the density on a bond between two like atoms of a non-metal or metalloid to those atoms.", "The values leave out spin–orbit coupling."], "caution": "The crystal's structure or ground state is in some doubt; see the notes after the results.", "values": {"mean_charges_e": {"Tl": 0.7, "Hf": 2.76, "Sb": 1.83, "O": -1.3}, "mean_basin_volumes_Å3": {"Tl": 27.0, "Hf": 10.1, "Sb": 19.6, "O": 14.6}}, "structure": {"cell": {"a": 9.339, "b": 5.896, "c": 7.309, "beta": 108.29}, "sites": [["Tl", "4i", 0.2229, 0, 0.6612], ["Hf", "2a", 0, 0, 0], ["Sb", "4i", 0.4013, 0, 0.2514], ["O", "4i", 0.2278, 0, 0.0204], ["O", "8j", -0.0292, 0.2568, 0.7935]], "relaxed_in": "r²SCAN+rVV10", "starting_structure": "a calculated one from the Alexandria database"}, "ground_state": {"method": "r²SCAN+rVV10", "program": "our DFT code", "energy_above_hull_meV_per_atom": 88, "magnetic_order": "none"}, "notes_on_the_results": {"notes": ["The remaining notes are on the crystal's structure and ground state.", "The crystal's relaxation moved far from the starting structure.", "At its size, the gap in r²SCAN+rVV10 is typically 20 to 40% too narrow, by our tests, and can be under half the real one."]}, "run_times": {"this_property": ["Our DFT code, r²SCAN+rVV10 single point with Bader charges (11 atoms, 192 k-points): 10 s on 16 vCPUs (Intel Xeon)."]}}